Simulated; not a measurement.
{"molecule": "AsMe2(SMe)", "what": "The cross section and rate for the ionisation of (methanethiolato)dimethylarsine by electrons, with its polarisability, in the gas", "formula": "C3H9AsS", "ligands": {"Me": "methyl", "SMe": "methanethiolato"}, "about": "Each species is calculated as one molecule in vacuum, in its lowest form found. Molecules are chosen to fill series, and some have never been made.", "series": ["The ions of MMe2(SMe), in the gas", "The ions of As(SMe)X2, in the gas", "The ions of AsMe2X, in the gas", "The ions of AsMe₃₋ₙ(SMe)ₙ, in the gas"], "method": {"structure": "The lowest form found of the neutral, a singlet, from starts that the learned potential OrbMol-v2 proposed. It was relaxed in ωB97X-D3(BJ), in PySCF.", "cross_section": "The binary-encounter-Bethe (BEB) model of Kim and Rudd (Phys. Rev. A 50, 3954), a formula with no fitted constant, on the binding and kinetic energies of Hartree–Fock orbitals from PySCF 2.15.1. Those are in def2-TZVP. The level with the largest share (81%) of the orbital that ωB97X-D3(BJ)'s ion lacks is moved to ωB97M-V's vertical ionisation energy, as is any that lies above that, and the others keep Hartree–Fock's energies, which are often too deep. The rates depend strongly on those levels, so they're rougher than the peak. It's the total over all the ions that a collision gives, but leaves out excitation followed by autoionisation. Orbitals of like energies are listed together. Atoms beyond Ne have that basis uncontracted, and SBKJC core potentials, after Huo and Kim (Chem. Phys. Lett. 319, 576). Ionisation from those cores is left out.", "on_G₀W₀'s_levels": "The same sum, on ωB97X-D3(BJ)'s orbitals in that basis, with their binding energies from PySCF's G₀W₀ (density-fitted, by analytic continuation), and with no level moved. Each estimates a band of the photoelectron spectrum, without spin–orbit coupling, though beyond about 20 eV a real band often breaks up into satellites. Levels that DFT puts deeper than 40 eV only keep DFT's energies, and are marked so. A level's make-up is Löwdin's, in the free atoms' orbitals.", "dipole_and_polarisability": "ωB97M-V without its VV10 term, in PySCF, with all electrons in x2c-TZVPPall and diffuse functions. The polarisability is the electronic part alone, from the dipole in small static fields."}, "checks_against_measurements": ["On 13 measured peak cross sections of main-group molecules (etchants, CO2 and halides of Si, Ga, Ge and Sn), BEB on Hartree–Fock's levels is off by a mean of 1.54 Å² (20.6%), and it misses the limits that were set beforehand (20% in values, 50% in their differences, and 85% of those with the right sign). Its mean signed error is -9.8%, and its largest is 3.71 Å². Its differences between related molecules are 38% off, and 10 of the 11 that are clearly not zero have the right sign. On those 13, BEB on G₀W₀'s levels is off by 22.7%, and misses the limits too. On 7 more (alcohols, oxides of nitrogen and C2H2), which are too few to judge, the two are off by 12.5% and 20.6%, or 16.1% and 19.5% with a rough value for SiMe4.", "The rates, and the cross sections away from the peak, aren't checked.", "On 240 measured photoelectron bands up to 20 eV, of 50 small closed-shell molecules with no metal (matched in order), G₀W₀ is off by a mean of 0.24 eV (1.6%) and at most 1.0 eV, which passes the limit of 3% that was set beforehand. On 58 measured first bands of closed shells, many with heavy atoms, G₀W₀ is off by a mean of 0.15 eV (1.3%) and at most 0.5 eV, which passes the limit of 3% that was set beforehand. Radicals' aren't checked.", "On 16 measured polarisabilities (of hydrides, halides, three metallocenes and OsO4), ωB97M-V is off by a mean of 0.31 Å³ (3.6%), which passes the limit of 6% that was set beforehand, as do its trends. It had no case like this one, so this counts as unchecked."], "vertical_ionisation_energy_eV": {"ωB97M-V": 8.45, "PBE0-D3(BJ)": 8.27, "r²SCAN-D4": 8.19, "B2GP-PLYP-D3(BJ)": 8.43, "CCSD(T)": 8.53}, "Hartree–Fock_orbitals_[binding_eV,kinetic_eV,electrons]": [[8.9, 19.8, 2, "moved to the ionisation energy"], [9.4, 20.3, 2], [11.4, 22.7, 2], [12.2, 25.6, 2], [13.1, 25.2, 2], [15.1, 26.2, 4], [15.7, 24.7, 4], [15.9, 23.9, 4], [19.4, 18.8, 2], [23.1, 24.1, 2], [25.3, 33.4, 2], [26.7, 28.4, 2], [28.2, 20.7, 2], [305.7, 436.0, 6]], "BEB_cross_section_Å²": {"10 eV": 0.52, "12 eV": 1.49, "15 eV": 3.37, "20 eV": 7.18, "30 eV": 12.4, "50 eV": 16.2, "70 eV": 16.7, "100 eV": 15.8, "200 eV": 12.0, "500 eV": 6.82, "1000 eV": 4.08}, "its_peak": {"eV": 66, "Å²": 16.7}, "BEB_rate_coefficient_for_Maxwellian_electrons_m³_per_s": {"kT = 2 eV": {"value": 7.6e-16, "with_the_methods'_highest_and_lowest_ionisation_energies": [7.4e-16, 8.4e-16]}, "kT = 3 eV": {"value": 5e-15, "with_the_methods'_highest_and_lowest_ionisation_energies": [4.9e-15, 5.3e-15]}, "kT = 5 eV": {"value": 2.8e-14, "with_the_methods'_highest_and_lowest_ionisation_energies": [2.7e-14, 2.9e-14]}, "kT = 10 eV": {"value": 1.3e-13, "with_the_methods'_highest_and_lowest_ionisation_energies": [1.3e-13, 1.3e-13]}}, "on_G₀W₀'s_levels": {"G₀W₀_levels_[binding_eV,kinetic_eV,electrons,make-up]": [[8.6, 21.4, 2, "62% S 3p"], [9.1, 20.2, 2, "40% S 3p, 35% As 4p"], [10.9, 23.5, 2, "36% S 3p, 23% C 2p"], [11.5, 26.4, 2, "55% C 2p, 24% As 4p"], [12.4, 25.8, 2, "41% S 3p, 34% C 2p"], [14.1, 26.6, 4, "59% C 2p, 36% H 1s"], [14.7, 24.7, 6, "58% C 2p, 33% H 1s"], [14.9, 23.5, 2, "55% C 2p, 28% H 1s"], [17.5, 19.9, 2, "32% As 4s, 30% C 2p"], [20.3, 25.9, 2, "26% S 3s, 24% C 2s"], [22.3, 34.3, 2, "53% C 2s, 38% H 1s"], [23.3, 28.3, 2, "46% C 2s, 29% H 1s"], [24.2, 19.7, 2, "32% S 3s, 28% C 2s"], [279.7, 435.5, 6, "99% C 1s", "DFT's"]], "BEB_cross_section_Å²": {"10 eV": 0.536, "12 eV": 1.64, "15 eV": 3.84, "20 eV": 8.23, "30 eV": 14.0, "50 eV": 18.0, "70 eV": 18.3, "100 eV": 17.3, "200 eV": 13.0, "500 eV": 7.36, "1000 eV": 4.39}, "its_peak": {"eV": 64, "Å²": 18.4}, "BEB_rate_coefficient_for_Maxwellian_electrons_m³_per_s": {"kT = 2 eV": 8.3e-16, "kT = 3 eV": 5.6e-15, "kT = 5 eV": 3.1e-14, "kT = 10 eV": 1.5e-13}, "agreement": "Its first level, at 8.62 eV, is 2% above ωB97M-V's vertical ionisation energy. Its peak is 10% above that on Hartree–Fock's levels, and its rate at kT = 3 eV is 12% above theirs."}, "in_ωB97M-V": {"dipole_moment_D": 1.02, "mean_polarisability_Å³": 14.3}, "atoms_in_ωB97X-D3(BJ)_Å": "As 0.000 0.000 0.000; C -0.922 0.402 1.678; H -1.961 0.710 1.491; H -0.385 1.209 2.199; H -0.921 -0.494 2.315; C -0.524 1.624 -0.951; H -1.613 1.773 -0.912; H -0.024 2.483 -0.480; H -0.204 1.552 -1.999; C -0.604 -2.885 -0.939; S -1.524 -1.327 -0.929; H 0.339 -2.784 -1.493; H -1.237 -3.628 -1.446; H -0.397 -3.237 0.081", "run_times": ["ωB97X-D3(BJ) relaxations of a neutral species, with its vibrations, and its single points in four functionals and with spin–orbit coupling, and its ions at that structure, its Hartree–Fock orbitals and its dipole in small fields, in PySCF (14 atoms): 420 s on 8 vCPUs (AMD EPYC).", "ωB97X-D3(BJ) single points of a neutral and its cation, with the neutral's Hartree–Fock orbitals and G0W0 levels, in PySCF (14 atoms): 90 s on 4 vCPUs (Intel Xeon)."]}